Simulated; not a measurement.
{"formula": "Cs2PtH6", "space_group": "Fm-3m", "property": "orbital make-up of the electronic states", "method": {"name": "r²SCAN, with Löwdin's projections of the states", "program": "our DFT code", "known_error": "In our tests on 61 crystals, our DFT code and VASP agreed within 0.05 eV on a centre and 1 point on a share nine times in ten, but another choice of orbitals often changes a share by 10 to 60% of itself, and typically moves a centre by 0.1 eV, or by 0.3 for an early metal's d and 0.7 for a metal's p."}, "notes": ["Our DFT code projects the states on free atoms' orbitals, made orthogonal by Löwdin's method, and our own script averages over energy, so counts and shares are approximate.", "A shell's centre is the mean energy of the middle 80% of its filled states, over all its element's atoms, and its marks are the means around their 10% and 90% points. Its count includes its share of the bonds, so a formally empty shell has one too.", "Energies are from the valence-band top, and states are counted down to −12 eV, or −17 for Cs 5p. A shell may have gaps between its marks, so its centre is a mean and needn't be a level. Weight in a distant band can pull a mark far out, and the centre too.", "The shares of the highest filled and the lowest empty state are means over any states that are degenerate with them. Those within 0.3 eV can differ, since a flatter band nearby can outweigh that state.", "The empty d shell of Cs isn't projected on, so the other atoms' shares take in part of that weight.", "These states are calculated without spin–orbit coupling, which would split Cs 5p and Pt 5d.", "The remaining notes are on the crystal's structure and ground state.", "The gap in r²SCAN is typically 20 to 30% too narrow, by our tests.", "With spin–orbit coupling a gap in r²SCAN is usually too narrow, so it needn't be nearer the real one than the gap without."], "caution": "Some of these results are doubtful; see the notes after them.", "structure": {"cell": {"a": 8.978}, "sites": [["Cs", "8c", 0.25, 0.25, 0.25], ["Pt", "4a", 0, 0, 0], ["H", "24e", 0.1828, 0, 0]], "relaxed_in": "r²SCAN", "starting_structure": "a calculated one from the Materials Project"}, "values": {"filled_shells": {"Cs 5p": {"electrons_per_atom": 6.0, "centre_eV": -6.66, "lower_mark_eV": -7.0, "upper_mark_eV": -6.1}, "Pt 5d": {"electrons_per_atom": 8.8, "centre_eV": -1.67, "lower_mark_eV": -4.0, "upper_mark_eV": -0.7}, "H 1s": {"electrons_per_atom": 1.3, "centre_eV": -1.32, "lower_mark_eV": -4.7, "upper_mark_eV": -0.1}}, "shares_within_0.3_eV_of_the_valence_band_top_percent": {"H 1s": 91, "Pt 5d": 1, "the rest": 8}, "shares_within_0.3_eV_of_the_conduction_band_bottom_percent": {"H 1s": 39, "Pt 5d": 14, "the rest": 47}, "shares_of_the_highest_filled_state_percent": {"H 1s": 93, "the rest": 7}, "shares_of_the_lowest_empty_state_percent": {"H 1s": 42, "Pt 5d": 15, "the rest": 43}}, "ground_state": {"method": "r²SCAN", "program": "our DFT code", "energy_above_hull_meV_per_atom": 0, "magnetic_order": "none"}, "notes_on_the_results": {"notes": ["The highest energy at which Cs 5p holds most of the states is −6.34 eV, and the next band begins 1.50 eV above that.", "The rest of the states lies in shells that aren't named, such as most elements' outer s, or in no orbital, as between the atoms. At the conduction-band bottom it is so large that the named shells are a poor description. Most metals' empty p shells aren't projected on, so their neighbours' counts and shares take in part of that weight."]}, "run_times": {"this_property": ["Our DFT code, r²SCAN single point with density of states (9 atoms, 5×5×5 k-mesh, 11×11×11 k-mesh for the density of states): 5 s on 16 vCPUs (AMD EPYC)."]}}